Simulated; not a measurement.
{"fragment": "chd", "formula": "C6H8", "abbreviations": {"chd": "1,3-cyclohexadiene, C6H8"}, "face": "TiSi(210)", "about": "Part of a network of reactions for the thermal atomic layer deposition of TiSi on itself. The slab was cut from the crystal at rev-vdW-DF2's lattice (a = 6.520, b = 3.632, c = 4.994 Å), and is 8.2 Å thick, with its lowest 56% of atoms held and Si outermost. In rev-vdW-DF2 it had the lowest surface energy of 38 endings of 9 low-index faces that aren't polar, each in its smallest cell, at chemical potentials midway between those of the film's equilibria with its two neighbouring solids. In rev-vdW-DF2's tests of this slab with Cl, CO and an adatom, a finer k-mesh than the energies' moved an energy of adsorption by up to 0.005 eV (0.3%), a wider cell (where the site was the same) by 0.006 eV (0.4%), and more held layers by 0.03 eV (1.6%), where the percentages are of those energies' mean size.", "method": "Plane-wave PAW DFT. rev-vdW-DF2 made the structures and vibrations, from starts that learned potentials proposed, and r²SCAN+rVV10, optB88-vdW and RPBE are single points on those structures. optB88-vdW is close kin to rev-vdW-DF2, so their agreement shows little, and RPBE has no dispersion, so it binds large fragments too weakly. A star marks what is adsorbed. Each fragment is alone in its cell on a clean face, where a film that grows is crowded and rough. Energies are electronic, with no zero-point energy unless they say so. The slab is Ti32Si32, with its lowest 36 atoms held, in a cell of 0.97 nm² by 25 Å, with a dipole correction. Its k-mesh is 2×2 shifted for structures and 3×3 shifted for energies, which are extrapolated from a Gaussian smearing of 0.2 eV. Each energy had a search for lower electronic states. rev-vdW-DF2's also tested for a magnet, and the other methods have spin only where it found one. Free molecules and solids were relaxed in rev-vdW-DF2 too, in cells and meshes of their own, and each method has one cutoff for them and the slab. Atoms count as bonded within 1.22 times the sum of their covalent radii plus 0.1 Å, and hollows of different stacking aren't told apart. Wavenumbers are with the slab held still, so by the reduced mass the stretch of a bond to one of its atoms is too low, by up to about half where that atom is much the lighter.", "search": "The learned potential PET-MAD relaxed 112 starts, which were made by docking it at random sites. It then tried 96 changes to the lowest. Another learned potential relaxed 144 more starts. DFT relaxed 5 of the proposed structures.", "known_errors": ["Against 9 binding energies of H, O and small molecules on Ru, Rh and Ir, derived from measurements, the mean absolute error was 0.33 eV (29% of the mean size) in rev-vdW-DF2, 0.49 (43%) in r²SCAN+rVV10, 0.33 (29%) in optB88-vdW and 0.29 (25%) in RPBE. In rev-vdW-DF2, all of them were too strong. RPBE's error is mostly that of NH₃ and two alkanes, which it binds too weakly or not at all. In rev-vdW-DF2, 7 differences between them of over 0.2 eV (0.61 on average) were 25% off, and 100% had the right sign. So rev-vdW-DF2 missed our pass mark (0.2 eV and 25%, with differences under 50% off and 85% right in sign). Trends between faces are barely tested. No measured case had a halogen, a precursor or a large ligand, or was on Mo or a compound.", "A random 75 early fragments were searched again, about three times as hard and from another seed. In rev-vdW-DF2 that found a state over 0.1 eV lower (3% of a mean formation energy) in 6 of them, by at most 0.8 eV. The larger ones among them had had about 50 to 65 starts on PET-MAD, where later ones have 112."], "first_starts_that_became_something_else_on_PET-MAD": {"[CH]1[CH2][CH2][CH]2[CH][CH]12*": 3, "cyclo[CCHCH2CH2CHCH]* + H*": 2}, "adsorption_energy_eV": {"reaction": "chd(g) → chd*", "rev-vdW-DF2": -1.23, "r²SCAN+rVV10": -1.26, "optB88-vdW": -1.18, "RPBE": 0.14, "range": "1.40 eV, 147% of their mean size (0.08 eV without RPBE)", "signs": "differ, but only by RPBE's"}, "formation_energy_eV": {"reaction": "6 CH4(g) → chd* + 8 H2(g)", "rev-vdW-DF2": 5.33, "r²SCAN+rVV10": 6.14, "optB88-vdW": 5.32, "RPBE": 7.4, "range": "2.08 eV, 34% of their mean size (0.82 eV without RPBE)", "signs": "agree"}, "desorption": {"about": "Whole, by detailed balance with an ideal gas, assuming that every collision sticks with no barrier, on 15 sites a nm². It may react sooner. The adsorbate's atoms vibrate harmonically on a rigid slab, with imaginary modes and those under 50 cm⁻¹ raised to that, which understates the entropy of what is loosely bound.", "°C": [200, 300, 400], "rev-vdW-DF2_zero_point_change_on_adsorbing_eV": 0.01, "free_energy_of_adsorption_at_10_Pa_eV": {"rev-vdW-DF2": [0.14, 0.42, 0.7], "r²SCAN+rVV10": [0.11, 0.39, 0.66], "optB88-vdW": [0.18, 0.46, 0.74]}, "log10_rate_constant_per_s": {"rev-vdW-DF2": [5.4, 7.6, 9.1], "r²SCAN+rVV10": [5.1, 7.3, 8.8], "optB88-vdW": [5.9, 8.0, 9.4], "range": [0.8, 0.7, 0.6]}, "unbound_at_this_structure_or_too_weakly_bound_for_a_rate_in": ["RPBE"]}, "in_rev-vdW-DF2": {"bonded": "C to 2 Ti; C to 1 Ti (×2); C to 1 Si", "bonds_to_the_slab_Å": {"C1–Ti(s)": [2.47, 2.6], "C3–Ti(s)": [2.33], "C5–Ti(s)": [2.49], "C13–Si(s)": [1.96]}, "own_bonds_Å": {"C1–C3": 1.42, "C3–C5": 1.4, "C5–C7": 1.52, "C7–C10": 1.53, "C1–C13": 1.51, "C10–C13": 1.53}, "bader_charge_e": -1.02, "bader_charges_e": {"C1": -0.31, "C3": -0.15, "C5": -0.17, "C7": 0.03, "C10": 0.05, "C13": -0.55}, "work_function_eV": {"clean": 4.59, "with_it": 3.98}, "d_band_centre_of_the_bonded_atoms_when_clean_eV": 1.05, "largest_move_of_a_slab_atom_Å": 0.29, "wavenumbers_cm-1": "74 87 112 167 234 280 290 445 501 520 572 724 756 801 826 886 906 926 945 993 1033 1050 1068 1118 1155 1189 1251 1280 1298 1317 1381 1408 1427 1478 2833 2860 2906 2936 2939 2964 3053 3082", "poses_and_their_eV_above_it_on_the_structures_mesh": [["C to 2 Ti; C to 1 Ti (×2); C to 1 Si", 0.0], ["C to 1 Ti (×3); C to 1 Si", 0.1], ["C to 1 Ti (×3); C to 1 Si and 1 Ti", 0.11], ["C to 1 Si and 2 Ti; C to 1 Ti (×2); C to 1 Si", 0.13], ["C to 1 Ti", 0.31]], "structure_Å": "C1 0.00 0.00 1.49; H2 0.68 -0.88 1.46; C3 -1.32 -0.25 1.95; H4 -1.71 -1.27 1.91; C5 -2.19 0.80 2.27; H6 -3.20 0.55 2.59; C7 -1.64 2.15 2.69; H8 -1.87 2.95 1.96; H9 -2.17 2.46 3.61; C10 -0.13 2.08 2.95; H11 0.04 1.53 3.89; H12 0.28 3.09 3.07; C13 0.60 1.34 1.83; H14 1.67 1.23 2.06; Ti(s) 1.08 -0.60 -0.80; Ti(s) -1.71 0.65 -0.17; Si(s) 0.49 2.21 0.08"}, "run_times": ["a search for a fragment's poses with the learned potential PET-MAD (78 atoms): 847 s on 16 vCPUs (Intel Xeon).", "relaxations with a learned potential, and not DFT (78 atoms): 19 s on one shared H100.", "rev-vdW-DF2 relaxation of a slab, 6 runs (64 to 78 atoms): 52 to 263 s each on 16 vCPUs (AMD EPYC, Intel Xeon).", "rev-vdW-DF2 single point on a slab, with a search for lower electronic states, 3 runs (64 to 78 atoms): 60 to 247 s each on 16 vCPUs (AMD EPYC, Intel Xeon).", "r²SCAN+rVV10 single point on a slab, with a search for lower electronic states, 2 runs (64 to 78 atoms): 306 to 346 s each on 16 vCPUs (Intel Xeon).", "optB88-vdW single point on a slab, with a search for lower electronic states, 2 runs (64 to 78 atoms): 37 to 72 s each on 16 vCPUs (AMD EPYC, Intel Xeon).", "RPBE single point on a slab, with a search for lower electronic states, 2 runs (64 to 78 atoms): 32 to 49 s each on 16 vCPUs (Intel Xeon).", "rev-vdW-DF2 force constants of an adsorbate by finite differences in the DFT code, 3 runs (78 atoms): 339 to 662 s each on 16 vCPUs (AMD EPYC, Intel Xeon)."]}